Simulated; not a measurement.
{"formula": "Sr3CaTc2N6", "space_group": "P-3m1", "property": "band gap", "method": {"name": "HSE06, without phonons or spin–orbit coupling, but for the values that name the coupling", "program": "dft", "known_error": "In our tests on 150 semiconductors to which it gave 1 to 4 eV, HSE06 missed the measured gap by 0.3 eV on average, and was up to about 1 eV too narrow in ionic ones."}, "values": {"band_gap_eV": 2.12, "gap_type": "indirect", "valence_top_at": "Γ", "conduction_bottom_at": "K", "least_direct_gap_eV": 2.26, "least_direct_gap_at": "A", "band_gap_with_spin_orbit_eV": 2.13}, "structure": {"cell": {"a": 6.124, "c": 6.888}, "sites": [["Sr", "1a", 0, 0, 0], ["Sr", "2d", "1/3", "2/3", 0.2894], ["Ca", "1b", 0, 0, 0.5], ["Tc", "2d", "1/3", "2/3", 0.7743], ["N", "6i", 0.1701, 0.8299, 0.7264]], "relaxed_in": "r²SCAN", "starting_structure": "a calculated one from the Alexandria database"}, "ground_state": {"method": "r²SCAN", "program": "dft", "energy_above_hull_meV_per_atom": 43, "band_gap_eV": 1.32, "magnetic_order": "none"}, "notes_on_the_results": {"notes": ["The gap with spin–orbit coupling is HSE06's, plus the 0.01 eV that the coupling adds to the gap in r²SCAN on this structure."]}, "run_times": {"this_property": ["HSE06 single point with band energies (12 atoms, 100 k-points, bands at 4 k-points): 40 s on 16 vCPUs (Intel Xeon).", "r²SCAN+SOC single point with band energies (12 atoms, 4×4×4 k-mesh, with a search for the band edges over many further k-points): 7 s on 16 vCPUs (Intel Xeon).", "Together these used 13 vCPU-minutes.", "Of these, the runs added for a study of the band edges with spin–orbit coupling (methods run: r²SCAN+SOC) used 1.9 vCPU-minutes.", "A calculation may also rest on runs that weren't added for it."]}}